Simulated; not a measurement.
{"formula": "Ta4Rh5Sb5", "space_group": "I-4", "property": "refractive index and optical absorption", "method": {"name": "r²SCAN by independent particles, moved to HSE06's gap, without excitons, local fields, phonons or spin–orbit coupling", "program": "dft", "known_error": "In our tests on 54 crystals with direct gaps over 1.2 eV, it missed the refractive index measured below the gap by 3% on average, while Abbe numbers were about a quarter too high, and absorption near the edge was often only half the measured."}, "notes": ["If p, d or f levels of Sb form a band edge, spin–orbit coupling mixes them, which can brighten a weak or forbidden transition, though not one that parity forbids.", "The onsets share the error of HSE06's gap. In our tests on 13 compounds of Ru, Rh or Os without moments, to which it gave under 2.3 eV, HSE06's gap was always wider than the measured one, by 0.35 eV on average.", "Coordinates of k are in the reciprocal axes of the conventional cell."], "caution": "Some of these results are doubtful; see the notes after them.", "structure": {"cell": {"a": 9.673, "c": 6.176}, "sites": [["Ta", "8g", 0.0981, 0.1995, 0.2538], ["Rh", "2a", 0, 0, 0], ["Rh", "8g", 0.1082, 0.7142, 0.4778], ["Sb", "2c", 0, 0.5, 0.25], ["Sb", "8g", 0.0898, 0.2154, 0.7573]], "relaxed_in": "r²SCAN", "starting_structure": "a calculated one from the Open Quantum Materials Database"}, "values": {"refractive_index_at_long_wavelengths": 3.94, "electronic_permittivity": 15.5, "refractive_index_at_589_nm": 5.04, "refractive_index_at_589_nm_by_polarisation": {"across c": 5.06, "along c": 5.0}, "birefringence_at_long_wavelengths": 0.002, "birefringence_at_589_nm": 0.064, "abbe_number": null, "onset_of_direct_absorption_at_1_per_μm_eV": 2.14, "onset_above_band_gap_eV": 0.56, "onset_of_direct_absorption_at_10_per_μm_eV": 2.29, "direct_absorption_at_589_nm_per_μm": 0.44, "efficiency_of_an_ideal_solar_cell_0.5_μm_thick_by_direct_absorption_percent": 14.3}, "ground_state": {"method": "r²SCAN", "program": "dft", "energy_above_hull_meV_per_atom": 0, "magnetic_order": "none"}, "notes_on_the_results": {"notes": ["Every transition is moved up by 0.45 eV, which makes the least direct gap 1.99 eV, as in HSE06. The band gap in HSE06 is 1.58 eV, and without phonons nothing is absorbed between the two.", "The transition across r²SCAN's least direct gap, at a point near k = (0.41, 0.57, 0), is weak: its Kane energy 2|p|²/m is 0.01 eV, as a mean over polarisations (0.02 across c and 0.00 along c). The first transition at that point whose mean Kane energy is 1 eV or more lies 0.98 eV higher.", "The polarisations' onsets lie close together: their spread, from where one reaches 1 per μm to where all do, is 0.01 eV.", "Up to 9 eV, the mean ε₂, smoothed by 0.1 eV, has a peak of 30 at 3.1 eV.", "Light of 589 nm lies above the direct gap, so the index there is the real part of a complex one, which we haven't tested and which can change fast with the wavelength. The mean index rises by 1.1761 from 656 to 486 nm, for an Abbe number of 3.4, which doesn't count, since the crystal absorbs at or near those wavelengths.", "Sunlight (AM1.5G) offers 26.2 mA/cm² above the band gap of 1.58 eV, of which a film 500 nm thick on a mirror, with no reflection at its front, absorbs 12.3 by direct transitions. With only the radiative loss of a perfect absorber with that gap, a film's efficiency would be 14.3%. With so indirect a gap a real film also absorbs with a phonon's help, as silicon does, and could be far more efficient.", "Spin–orbit coupling, which is left out, narrows the least direct gap by 0.14 eV, and may move the onsets by as much.", "The remaining notes are on the crystal's structure and ground state.", "Without spin–orbit coupling, a narrow gap in r²SCAN of a compound of Sb, Te, Hg or Tl can be too wide as well as too narrow."]}, "run_times": {"this_property": ["HSE06 single point with band energies (14 atoms, 81 k-points, bands at 6 k-points): 1.9 min on 16 vCPUs (AMD EPYC).", "r²SCAN single point with independent-particle optics, 2 runs (14 atoms, 81 k-points): 47 s (1 k-point for the optics, 68 empty bands) and 14 min (101 empty bands, k·p interpolation between the k-points) on 4 vCPUs (AMD EPYC).", "Together these used 91 vCPU-minutes."]}}